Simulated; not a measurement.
{"material": "amorphous Dy₀.₇Hf₀.₃O₁.₆₅ on monolayer MoS₂", "family": "amorphous insulators on monolayer channels", "design": {"channel": "MoS2", "host": "Dy", "guest": "Hf", "share": 0.3, "nitrogen": 0}, "what": "one cell of amorphous Dy₀.₇Hf₀.₃O₁.₆₅", "formula": "Dy26Hf11O61", "method": "Quenched from the melt with the learned potential PET-MAD, which also gave the vibrations, and relaxed with its cell in r²SCAN (our DFT code). The gap with vibrations is from one snapshot, so its difference from the gap at rest is noisy. A gap is at Γ. It passes over one filled level for every 20 anions, and up to as many empty ones that are spread over fewer than ten atoms. The optical permittivity is from r²SCAN in VASP.", "check_against_measurements": {"summary": "This method failed its check, against 20 barriers for holes by photoemission on MoS₂ and WS₂ of one or more layers. A change of insulator was 1.31 eV off (root mean square), where 0.5 was allowed and predicting no change gives 1.28. The values were 1.0 eV off, and the worst, one each of TiO₂ and ZnO, 2.5 eV. Three changes of channel on silica were 0.95 eV off, against 0.57. Six conduction edges by internal photoemission were from 0.4 eV too low to 1.4 eV too high. These figures are from before hydrogen was tethered to the anions in the melt. The channel's gap, which the barrier for electrons subtracts, is unchecked, as are the density, the permittivity and the bonds.", "properties": {}}, "known_limit": "Where our DFT code holds a lanthanide's 4f shell in the core, it uses pslibrary's PAW files with an added f projector. That projector was set by agreement with VASP, so a repeat in VASP isn't wholly independent.", "caveats": ["The learned potential treated Dy as Y. DFT has Dy with its 4f shell in the core, so the edges leave out any 4f levels.", "By our own rule, a cell is partly crystallised if its cations' strongest Bragg peak is over half a perfect crystal's. Glassy ones have 0.15 to 0.4 of it, and some lie between.", "The hybrid's gaps of these glasses can miss those of real films by about 2 eV either way. Silica's is 9.9 eV against a measured 8.9 (Afanas'ev and Stesmans, 2000)."], "quench_ps": 13.8, "partly_crystallised": false, "density_g_cm3": 8.609, "optical_permittivity_zz": 3.941, "gap_ev": {"r2scan": 4.381, "hse06": 5.378, "dielectric_dependent_pbe0": 6.15, "dielectric_dependent_pbe0_with_vibrations": 6.002}, "cations": {"Dy": {"anions_around": 6.538, "median_bond_angstrom": 2.301}, "Hf": {"anions_around": 5.909, "median_bond_angstrom": 2.089}}, "largest_force_left_ev_angstrom": 0.013, "structure_from_learned_potential": {"lattice_angstrom": [[11.199, 0.0, 0.0], [0.0, 11.199, 0.0], [0.0, 0.0, 11.199]], "sites_fractional": [["Dy", 0.9613, 0.0608, 0.3885], ["O", 0.955, 0.8632, 0.8503], ["O", 0.8351, 0.6744, 0.2507], ["Hf", 0.357, 0.348, 0.9186], ["Dy", 0.1967, 0.8247, 0.5298], ["Dy", 0.3743, 0.0093, 0.0888], ["Hf", 0.5583, 0.155, 0.8958], ["Dy", 0.8087, 0.8774, 0.2062], ["O", 0.274, 0.6867, 0.6666], ["O", 0.1385, 0.0258, 0.4776], ["O", 0.611, 0.5548, 0.1917], ["Dy", 0.7141, 0.4723, 0.5861], ["O", 0.1469, 0.1011, 0.8228], ["O", 0.2271, 0.6475, 0.1359], ["O", 0.5495, 0.5203, 0.4355], ["Hf", 0.4242, 0.3875, 0.3742], ["Dy", 0.4276, 0.6319, 0.5614], ["O", 0.8254, 0.3181, 0.7084], ["Dy", 0.93, 0.372, 0.3339], ["Hf", 0.6777, 0.618, 0.3482], ["O", 0.7687, 0.5639, 0.7534], ["O", 0.109, 0.2531, 0.6255], ["O", 0.9935, 0.9124, 0.1446], ["O", 0.3749, 0.4948, 0.2455], ["Hf", 0.7555, 0.1698, 0.6188], ["Dy", 0.9958, 0.2067, 0.7817], ["O", 0.0256, 0.743, 0.5995], ["O", 0.2059, 0.3664, 0.008], ["Dy", 0.4337, 0.6327, 0.1183], ["Dy", 0.6446, 0.1403, 0.3526], ["Dy", 0.724, 0.8519, 0.5381], ["O", 0.9106, 0.0882, 0.9335], ["Hf", 0.5881, 0.8336, 0.9551], ["O", 0.0099, 0.206, 0.2434], ["Dy", 0.7906, 0.5657, 0.0932], ["Dy", 0.1572, 0.8229, 0.191], ["O", 0.5284, 0.4954, 0.6712], ["Dy", 0.1099, 0.535, 0.0197], ["O", 0.5304, 0.3258, 0.8349], ["O", 0.8, 0.3694, 0.1772], ["Dy", 0.596, 0.3615, 0.1128], ["O", 0.3076, 0.3732, 0.7473], ["O", 0.7372, 0.9191, 0.0071], ["O", 0.431, 0.147, 0.7279], ["O", 0.7146, 0.4386, 0.9583], ["Hf", 0.4634, 0.3146, 0.6567], ["Dy", 0.3054, 0.1005, 0.376], ["O", 0.2457, 0.8767, 0.9917], ["O", 0.7977, 0.4877, 0.4059], ["O", 0.4866, 0.8286, 0.1097], ["O", 0.6223, 0.2907, 0.57], ["O", 0.9533, 0.3179, 0.9493], ["Dy", 0.9431, 0.6697, 0.4391], ["O", 0.0166, 0.4828, 0.7526], ["Dy", 0.0815, 0.9872, 0.9664], ["Dy", 0.153, 0.4373, 0.618], ["O", 0.2795, 0.2781, 0.2869], ["O", 0.0507, 0.4955, 0.4494], ["O", 0.7916, 0.0707, 0.2441], ["O", 0.307, 0.4815, 0.4881], ["O", 0.1059, 0.7365, 0.3573], ["O", 0.4863, 0.0535, 0.2821], ["O", 0.4522, 0.7188, 0.8711], ["O", 0.754, 0.6667, 0.5202], ["O", 0.4175, 0.2089, 0.0128], ["Dy", 0.2398, 0.1065, 0.6564], ["O", 0.8736, 0.888, 0.4074], ["Dy", 0.4617, 0.8693, 0.3661], ["Dy", 0.589, 0.5489, 0.8521], ["O", 0.6453, 0.7992, 0.3378], ["Dy", 0.9813, 0.6843, 0.7784], ["O", 0.8417, 0.2036, 0.457], ["Dy", 0.8519, 0.1971, 0.089], ["O", 0.6579, 0.6744, 0.9899], ["O", 0.6491, 0.0402, 0.5323], ["O", 0.2883, 0.9148, 0.7207], ["Hf", 0.1598, 0.2707, 0.1601], ["O", 0.6719, 0.864, 0.7715], ["O", 0.3819, 0.2506, 0.5055], ["Hf", 0.813, 0.967, 0.839], ["O", 0.5578, 0.3015, 0.2921], ["O", 0.929, 0.5794, 0.9596], ["O", 0.4883, 0.9869, 0.9126], ["O", 0.1506, 0.6702, 0.8803], ["O", 0.3368, 0.7235, 0.4079], ["O", 0.6629, 0.1938, 0.0336], ["O", 0.5309, 0.8042, 0.5581], ["Dy", 0.494, 0.9599, 0.6758], ["O", 0.6793, 0.104, 0.7778], ["O", 0.0769, 0.4417, 0.2016], ["Dy", 0.2043, 0.5625, 0.3279], ["O", 0.192, 0.1084, 0.0938], ["O", 0.8839, 0.0575, 0.6831], ["Hf", 0.2865, 0.774, 0.8317], ["O", 0.375, 0.9833, 0.5131], ["O", 0.2896, 0.9375, 0.2605], ["Hf", 0.8639, 0.4372, 0.8481], ["O", 0.4493, 0.4807, 0.9934]]}, "structure_after_r2scan": {"lattice_angstrom": [[11.261, -0.75, -0.09], [-0.75, 11.192, -0.067], [-0.09, -0.067, 11.014]], "sites_fractional": [["Dy", 0.9867, 0.098, 0.4663], ["O", 0.9324, 0.8556, 0.8328], ["O", 0.8491, 0.6846, 0.2521], ["Hf", 0.3284, 0.3007, 0.9181], ["Dy", 0.2151, 0.8309, 0.5105], ["Dy", 0.375, 0.0067, 0.0997], ["Hf", 0.543, 0.1477, 0.8766], ["Dy", 0.8321, 0.8931, 0.2269], ["O", 0.3516, 0.7797, 0.6707], ["O", 0.1577, 0.0242, 0.4887], ["O", 0.6262, 0.5543, 0.1735], ["Dy", 0.709, 0.4976, 0.5798], ["O", 0.1941, 0.1538, 0.8571], ["O", 0.2215, 0.6415, 0.1305], ["O", 0.5524, 0.5323, 0.4376], ["Hf", 0.4145, 0.3947, 0.3731], ["Dy", 0.4362, 0.646, 0.56], ["O", 0.846, 0.284, 0.7479], ["Dy", 0.9164, 0.363, 0.3261], ["Hf", 0.6872, 0.624, 0.3344], ["O", 0.8303, 0.5491, 0.7312], ["O", 0.0879, 0.224, 0.6254], ["O", 0.9859, 0.8828, 0.1038], ["O", 0.3675, 0.5045, 0.2508], ["Hf", 0.7518, 0.1776, 0.6212], ["Dy", 0.0335, 0.2479, 0.8302], ["O", 0.0627, 0.7162, 0.5991], ["O", 0.1851, 0.3392, 0.0056], ["Dy", 0.4137, 0.6307, 0.1081], ["Dy", 0.6548, 0.1675, 0.3383], ["Dy", 0.7438, 0.874, 0.5245], ["O", 0.9339, 0.0903, 0.9155], ["Hf", 0.5799, 0.845, 0.9547], ["O", 0.0029, 0.1908, 0.277], ["Dy", 0.7951, 0.6266, 0.0656], ["Dy", 0.1415, 0.8095, 0.1774], ["O", 0.5318, 0.5084, 0.6763], ["Dy", 0.1068, 0.5101, 0.0062], ["O", 0.5184, 0.3252, 0.8415], ["O", 0.7612, 0.3038, 0.205], ["Dy", 0.5966, 0.3546, 0.108], ["O", 0.3037, 0.3536, 0.7422], ["O", 0.7289, 0.962, 0.9905], ["O", 0.4297, 0.1394, 0.7186], ["O", 0.7106, 0.4646, 0.9591], ["Hf", 0.465, 0.32, 0.6604], ["Dy", 0.3178, 0.0972, 0.3736], ["O", 0.2387, 0.8777, 0.0053], ["O", 0.7969, 0.4926, 0.4007], ["O", 0.4885, 0.8347, 0.1198], ["O", 0.6324, 0.3024, 0.5938], ["O", 0.9389, 0.3313, 0.9871], ["Dy", 0.9511, 0.6501, 0.4452], ["O", 0.0489, 0.4461, 0.7908], ["Dy", 0.0904, 0.9818, 0.9456], ["Dy", 0.1456, 0.4177, 0.6149], ["O", 0.2662, 0.2758, 0.3017], ["O", 0.0462, 0.4812, 0.4562], ["O", 0.7566, 0.0581, 0.2317], ["O", 0.3018, 0.4847, 0.4981], ["O", 0.1084, 0.7243, 0.352], ["O", 0.4853, 0.0603, 0.2736], ["O", 0.4348, 0.7038, 0.9044], ["O", 0.7697, 0.6865, 0.5138], ["O", 0.4241, 0.1902, 0.0148], ["Dy", 0.2353, 0.1007, 0.6698], ["O", 0.9002, 0.9217, 0.4078], ["Dy", 0.4786, 0.8724, 0.3468], ["Dy", 0.5557, 0.5441, 0.8703], ["O", 0.6621, 0.7997, 0.3204], ["Dy", 0.993, 0.6863, 0.7767], ["O", 0.8393, 0.2264, 0.4645], ["Dy", 0.8225, 0.1621, 0.0745], ["O", 0.6623, 0.6996, 0.9682], ["O", 0.643, 0.0482, 0.5115], ["O", 0.1961, 0.9242, 0.7623], ["Hf", 0.1428, 0.2553, 0.1766], ["O", 0.6561, 0.857, 0.7688], ["O", 0.3802, 0.2546, 0.5085], ["Hf", 0.8106, 0.9653, 0.8202], ["O", 0.5303, 0.3068, 0.29], ["O", 0.9416, 0.5821, 0.9595], ["O", 0.4632, 0.9661, 0.8952], ["O", 0.1664, 0.6664, 0.8653], ["O", 0.3427, 0.7205, 0.406], ["O", 0.6666, 0.2123, 0.9946], ["O", 0.5521, 0.8115, 0.5283], ["Dy", 0.5066, 0.9523, 0.6539], ["O", 0.6617, 0.0894, 0.7636], ["O", 0.0771, 0.4273, 0.2036], ["Dy", 0.2022, 0.5601, 0.3295], ["O", 0.1881, 0.0999, 0.1114], ["O", 0.8557, 0.0316, 0.643], ["Hf", 0.2912, 0.7994, 0.8442], ["O", 0.3802, 0.974, 0.507], ["O", 0.2839, 0.9231, 0.2667], ["Hf", 0.8549, 0.4266, 0.8632], ["O", 0.4239, 0.4599, 0.9975]]}, "run_times": ["r²SCAN and HSE06 on the channel in our DFT code, 2 runs (3 to 12 atoms): 8 to 30 s each on 16 vCPUs (AMD EPYC, Intel Xeon).", "melt, quench and vibrations of the glass with PET-MAD, 6 runs (98 atoms): 1,525 to 2,389 s each on 4 vCPUs (AMD EPYC).", "r²SCAN relaxation of the glass in our DFT code, 6 runs (98 atoms): 122 to 829 s each on 16 vCPUs (AMD EPYC).", "levels of the glass in our DFT code, once with HSE06 and twice with dielectric-dependent PBE0, 6 runs (98 atoms): 315 to 816 s each on 16 vCPUs (AMD EPYC, Intel Xeon).", "melt and quench of the film with PET-MAD, 16 runs (118 atoms): 1,806 to 2,232 s each on 4 vCPUs (AMD EPYC).", "relaxation of the sheet on the film with PET-MAD and D3, 16 runs (154 atoms): 450 to 944 s each on 4 vCPUs (AMD EPYC).", "r²SCAN+rVV10 relaxation of the stack in our DFT code, 16 runs (154 atoms): 80 to 267 s each on 16 vCPUs (AMD EPYC, Intel Xeon)."]}